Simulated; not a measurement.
{"material": "GaN with Ca on 6.25% of the cation sites and compensating vacancies on 2.08% of the N sites, stress-free", "series": ["Wurtzites with 3 Ca on cation sites and 1 anion vacancy, in a cell of 48 formula units, stress-free: the host changes", "GaN with 3 X on cation sites and 1 anion vacancy, in a cell of 48 formula units, stress-free: the element X changes", "GaN with 3n Ca on cation sites and n anion vacancies, in a cell of 48 formula units, stress-free: the number n changes"], "method": "Plane-wave PAW DFT in our DFT code, with static nuclei, in a neutral periodic cell of 48 formula units, Ga45Ca3N47. Structures were searched with the learned potential PET-MAD, which also proposed the steps, and relaxed on r²SCAN+rVV10's forces at the k-point (¼, ¼, ¼). Values in r²SCAN, PBEsol and LDA are each relaxed again in that functional, on its own lattice, and HSE06's are single points on the r²SCAN+rVV10 structures. Energies, gaps and charges are taken on four k-points that include Γ, after a search for lower electronic states, which also tries spin in the main method, and in the others if the gap is narrow. A gap is between the last filled and the first empty level there, a defect's included. The smooth cutoff is centred at 570 eV, or 510 eV in HSE06. The cell's size and c/a are free, and it keeps its hexagonal or cubic shape. The cations are in one fixed quasi-random arrangement. Coordinations are Hoppe's effective ones, with their weighted bond lengths. PET-MAD tried each compensating vacancy or guest anion on each site in turn, separately in each stress-free phase. The layered structure is the wurtzite's own cell, relaxed with each column's mean buckling held at zero, so it needn't be a minimum. Rock salt and zinc blende have a quasi-random arrangement of their own. Two cells' levels are lined up by the mean electrostatic potential at their N atoms. There is no vibrational, surface or interface energy.", "known_errors": ["The checks against measurements give mean differences, for r²SCAN+rVV10 unless another method is named. Our marks were set beforehand. A value's is in brackets, and changes between compositions or stresses have to be within 50% of their size, with 80% going the right way.", "The lattice constant a, against AlScN and GaScN films: 0.8% off on 13 values (mark 1%); the changes are 31% off; 9 of 9 go the right way. This met our marks.", "The ratio c/a, against AlScN, AlBN, GaScN and ZnMgO films: 0.9% off on 20 values (mark 1.5%); the changes are 33% off; 12 of 12 go the right way. This met our marks.", "The HSE06 gap, against AlScN, AlBN, AlYN and ZnMgO films: 12% off on 13 values (mark 10%); the changes are 39% off; 7 of 8 go the right way. This missed our marks.", "The dopant's share past which rock salt is lower than wurtzite, against where it first appears in films: 33% off on 4 values (mark 25%). This missed our marks. It's 49% against 35 to 40% in AlScN, 37% against 58% in ZnMgO, and 19% against 30% in AlCrN.", "Other dopants weren't checked, nor the effects of vacancies or strain.", "VASP's r²SCAN+rVV10 differs by 1% on 7 energies (of 339 meV per formula unit on average).", "In undoped crystals, on 33 energies (of 350 meV per formula unit on average), the differences from the RPA are 3% for r²SCAN+rVV10, 5% for r²SCAN, 9% for PBEsol, 6% for LDA and 4% for HSE06.", "A doped cell's stress-free phases are searched twice, the second time harder. So a lower form may remain.", "Another quasi-random arrangement of the dopants changed 36 energies between phases by 5% on average, and 27 meV per formula unit at most."], "doubts": ["Some of these results are doubtful; see the notes after them."], "energy_over_the_wurtzite_phase_meV_per_formula_unit": {"layered hexagonal (held flat)": {"r²SCAN+rVV10": 403.1, "r²SCAN": 411.5, "PBEsol": 382.1, "LDA": 395.1, "HSE06": 408.7, "methods_agree_on_the_sign": "yes"}, "rock salt": {"r²SCAN+rVV10": 715.7, "PBEsol": 678.8, "LDA": 692.5, "HSE06": 776.5, "methods_agree_on_the_sign": "yes among these, but there is no value in r²SCAN"}, "zinc blende": {"r²SCAN+rVV10": 23.1, "r²SCAN": 23.7, "PBEsol": 19.9, "LDA": 18.7, "HSE06": 29.0, "methods_agree_on_the_sign": "yes"}}, "lowest_of_these": {"r²SCAN+rVV10": "wurtzite", "r²SCAN": "wurtzite", "PBEsol": "wurtzite", "LDA": "wurtzite", "HSE06": "wurtzite"}, "changes": {"from": "GaN, stress-free", "the layered hexagonal (held flat) phase's energy over the wurtzite phase's, in meV per formula unit": {"r²SCAN+rVV10": -87.1, "r²SCAN": -83.9, "PBEsol": -86.0, "LDA": -91.9, "HSE06": -81.0, "methods_agree_on_the_sign": "yes"}, "the rock salt phase's energy over the wurtzite phase's, in meV per formula unit": {"r²SCAN+rVV10": -175.6, "PBEsol": -181.7, "LDA": -188.1, "HSE06": -178.6, "methods_agree_on_the_sign": "yes among these, but there is no value in r²SCAN"}, "the zinc blende phase's energy over the wurtzite phase's, in meV per formula unit": {"r²SCAN+rVV10": 9.4, "r²SCAN": 9.7, "PBEsol": 8.3, "LDA": 7.9, "HSE06": 10.1, "methods_agree_on_the_sign": "yes"}, "the wurtzite phase's gap, in eV": {"r²SCAN+rVV10": -1.1, "r²SCAN": -1.07, "PBEsol": -0.94, "LDA": -1.15, "HSE06": -1.25, "methods_agree_on_the_sign": "yes"}, "the wurtzite phase's last filled and first empty levels, in eV": {"HSE06": [0.03, -1.22]}}, "phases": {"wurtzite": {"search": "PET-MAD relaxed 91 starts, of which 91 kept this phase, and r²SCAN+rVV10 refined 16.", "r²SCAN+rVV10": {"a_A": 3.215, "c_A": 5.208, "c_over_a": 1.62, "mean_u": 0.3799, "least_and_most_buckling_of_a_column_A": [0.39, 0.7], "volume_per_cation_site_A3": 23.31, "by_element": {"Ga": {"coordination": 3.9, "bond_A": 1.943, "bader_charge_e": 1.65}, "Ca": {"coordination": 3.6, "bond_A": 2.251, "bader_charge_e": 1.45}, "N": {"coordination": 3.8, "bond_A": 1.947, "bader_charge_e": -1.67}}}, "r²SCAN": {"a_A": 3.223, "c_A": 5.22}, "PBEsol": {"a_A": 3.22, "c_A": 5.218}, "LDA": {"a_A": 3.189, "c_A": 5.171}, "gap_eV": {"r²SCAN+rVV10": 1.27, "r²SCAN": 1.29, "PBEsol": 0.95, "LDA": 0.98, "HSE06": 2.01}, "lowest_sites_found": [{"what": "anion vacancy", "bonded_sites": ["Ca", "Ga", "Ga", "Ga"], "nearest_dopant_A": 2.0}]}, "layered hexagonal (held flat)": {"r²SCAN+rVV10": {"a_A": 3.357, "c_A": 4.629, "c_over_a": 1.379, "mean_u": 0.5, "least_and_most_buckling_of_a_column_A": [0.0, 0.0], "volume_per_cation_site_A3": 22.6, "by_element": {"Ga": {"coordination": 3.7, "bond_A": 1.962, "bader_charge_e": 1.68}, "Ca": {"coordination": 4.2, "bond_A": 2.259, "bader_charge_e": 1.43}, "N": {"coordination": 3.7, "bond_A": 1.968, "bader_charge_e": -1.7}}}, "r²SCAN": {"a_A": 3.359, "c_A": 4.663}, "PBEsol": {"a_A": 3.364, "c_A": 4.64}, "LDA": {"a_A": 3.333, "c_A": 4.593}, "gap_eV": {"r²SCAN+rVV10": 0.94, "r²SCAN": 0.94, "PBEsol": 0.61, "LDA": 0.69, "HSE06": 1.63}, "last_filled_and_first_empty_levels'_shifts_from_the_wurtzite_phase_eV": {"HSE06": [0.44, 0.06]}}, "rock salt": {"search": "PET-MAD relaxed 91 starts, of which 90 kept this phase, and r²SCAN+rVV10 refined 10.", "r²SCAN+rVV10": {"a_A": 4.295, "volume_per_cation_site_A3": 19.81, "by_element": {"Ga": {"coordination": 5.2, "bond_A": 2.075, "bader_charge_e": 1.7}, "Ca": {"coordination": 5.9, "bond_A": 2.346, "bader_charge_e": 1.44}, "N": {"coordination": 5.2, "bond_A": 2.082, "bader_charge_e": -1.72}}}, "PBEsol": {"a_A": 4.324}, "LDA": {"a_A": 4.265}, "gap_eV": {"r²SCAN+rVV10": 1.62, "PBEsol": 1.16, "LDA": 1.36, "HSE06": 2.31}, "last_filled_and_first_empty_levels'_shifts_from_the_wurtzite_phase_eV": {"HSE06": [0.15, 0.46]}, "lowest_sites_found": [{"what": "anion vacancy", "bonded_sites": ["Ga", "Ga", "Ga", "Ga", "Ga", "Ga"], "nearest_dopant_A": 4.8}]}, "zinc blende": {"search": "PET-MAD relaxed 91 starts, of which 91 kept this phase, and r²SCAN+rVV10 refined 2.", "r²SCAN+rVV10": {"a_A": 4.532, "volume_per_cation_site_A3": 23.27, "by_element": {"Ga": {"coordination": 3.9, "bond_A": 1.945, "bader_charge_e": 1.63}, "Ca": {"coordination": 3.3, "bond_A": 2.209, "bader_charge_e": 1.41}, "N": {"coordination": 3.9, "bond_A": 1.95, "bader_charge_e": -1.65}}}, "r²SCAN": {"a_A": 4.543}, "PBEsol": {"a_A": 4.54}, "LDA": {"a_A": 4.497}, "gap_eV": {"r²SCAN+rVV10": 0.57, "r²SCAN": 0.62, "PBEsol": 0.34, "LDA": 0.34, "HSE06": 1.25}, "last_filled_and_first_empty_levels'_shifts_from_the_wurtzite_phase_eV": {"HSE06": [0.14, -0.62]}, "lowest_sites_found": [{"what": "anion vacancy", "bonded_sites": ["Ca", "Ca", "Ga", "Ga"], "nearest_dopant_A": 2.0}]}}, "r²SCAN+rVV10_structure_of_the_wurtzite_phase": {"cell_A": [[9.644, 0.0, 0.0], [0.0, 11.136, 0.0], [0.0, 0.0, 10.416]], "fractional_positions": {"Ga": "0.9990 0.0007 0.0020; 0.1648 0.2513 0.9999; 0.0020 0.1662 0.2507; 0.1647 0.4169 0.2503; 0.9997 0.9957 0.4980; 0.1654 0.2529 0.4990; 0.0045 0.1634 0.7496; 0.1725 0.4174 0.7502; 0.0019 0.5019 0.0029; 0.1648 0.7488 0.0030; 0.9987 0.6675 0.2507; 0.1613 0.9128 0.2479; 0.9969 0.4975 0.4992; 0.1609 0.7464 0.4986; 0.0006 0.6670 0.7537; 0.1647 0.9162 0.7551; 0.3306 0.0015 0.0025; 0.4988 0.2516 0.9999; 0.3288 0.1709 0.2477; 0.4955 0.4105 0.2458; 0.4972 0.2452 0.4993; 0.3324 0.1664 0.7530; 0.3337 0.4993 0.0012; 0.4896 0.7517 0.9979; 0.3286 0.6677 0.2489; 0.4971 0.9160 0.2446; 0.3265 0.5009 0.4978; 0.4982 0.7433 0.5080; 0.3231 0.6675 0.7510; 0.4935 0.9240 0.7557; 0.6658 0.9997 0.0016; 0.8308 0.2441 0.0019; 0.6644 0.1634 0.2495; 0.8367 0.4092 0.2441; 0.6686 0.9925 0.4976; 0.8322 0.2417 0.4979; 0.6613 0.1613 0.7498; 0.8697 0.3967 0.7650; 0.6631 0.4988 0.0097; 0.8385 0.7536 0.0018; 0.8375 0.9200 0.2501; 0.6709 0.4905 0.4574; 0.8363 0.7489 0.5083; 0.6665 0.7050 0.7613; 0.8361 0.9242 0.7523", "Ca": "0.3375 0.9967 0.4910; 0.5267 0.4315 0.7325; 0.6616 0.6832 0.2640", "N": "0.0008 0.0041 0.1877; 0.1623 0.2532 0.1862; 0.0003 0.1638 0.4396; 0.1608 0.4186 0.4376; 0.0006 0.0012 0.6878; 0.1650 0.2520 0.6888; 0.9987 0.1670 0.9368; 0.1648 0.4176 0.9380; 0.9982 0.4997 0.1889; 0.1633 0.7460 0.1886; 0.9937 0.6606 0.4404; 0.1453 0.9025 0.4299; 0.9958 0.5007 0.6885; 0.1608 0.7520 0.6881; 0.9992 0.6651 0.9386; 0.1633 0.9151 0.9438; 0.3284 0.0029 0.1934; 0.4993 0.2457 0.1878; 0.3294 0.1885 0.4289; 0.4981 0.4151 0.4431; 0.3272 0.0001 0.7076; 0.4989 0.2366 0.6842; 0.3311 0.1689 0.9422; 0.5005 0.4182 0.9490; 0.3312 0.4991 0.1912; 0.4740 0.7590 0.1761; 0.3320 0.6660 0.4384; 0.5276 0.8930 0.4260; 0.3196 0.5084 0.6820; 0.4924 0.7531 0.6961; 0.3275 0.6646 0.9366; 0.4993 0.9187 0.9415; 0.6673 0.9988 0.1878; 0.8336 0.2440 0.1882; 0.6651 0.1614 0.4380; 0.8376 0.4066 0.4364; 0.6659 0.9958 0.6880; 0.8298 0.2478 0.6880; 0.6648 0.1657 0.9378; 0.8321 0.4151 0.9414; 0.6675 0.4872 0.1960; 0.8523 0.7616 0.1820; 0.6694 0.6516 0.4901; 0.8341 0.9124 0.4398; 0.8384 0.7558 0.6959; 0.6657 0.6669 0.9404; 0.8326 0.9192 0.9380"}}, "notes_on_the_results": {"doubts": ["In r²SCAN, the rock salt phase distorted past our own limit of 0.40 Å rms. It ended 0.67 Å rms from that lattice's sites."]}, "run_times": ["one phase's search with PET-MAD, and its r²SCAN+rVV10 relaxations in our DFT code, 6 runs (95 atoms): 184 to 2,005 s each on 8 vCPUs (AMD EPYC, Intel Xeon).", "one route's r²SCAN+rVV10 relaxations and elastic bands in our DFT code, with starts and steps from PET-MAD (95 atoms): 2,364 s on 8 vCPUs (Intel Xeon).", "r²SCAN+rVV10 single points in our DFT code, with a search for lower electronic states and Bader charges (95 atoms): 4,086 s on 8 vCPUs (Intel Xeon).", "the phases, bands and saddle relaxed again in r²SCAN, in our DFT code, with steps from PET-MAD (95 atoms): 2,228 s on 8 vCPUs (Intel Xeon).", "r²SCAN single points in our DFT code, with a search for lower electronic states (95 atoms): 333 s on 8 vCPUs (AMD EPYC).", "the phases, bands and saddle relaxed again in PBEsol, in our DFT code, with steps from PET-MAD (95 atoms): 1,111 s on 8 vCPUs (Intel Xeon).", "PBEsol single points in our DFT code, with a search for lower electronic states (95 atoms): 389 s on 8 vCPUs (AMD EPYC 9755).", "the phases, bands and saddle relaxed again in LDA, in our DFT code, with steps from PET-MAD (95 atoms): 1,101 s on 8 vCPUs (Intel Xeon).", "LDA single points in our DFT code, with a search for lower electronic states (95 atoms): 609 s on 8 vCPUs (Intel Xeon).", "HSE06 single points in our DFT code, with a search for lower electronic states (95 atoms): 120 s on one H100."]}